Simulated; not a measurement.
{"material": "amorphous SiO₂/largely crystalline HfO₂ with an oxide layer of 75% Ho and 25% Ge", "family": "dipole layers between amorphous silica and largely crystalline hafnia", "design": {"dopant": "Ho", "codopant": "Ge", "share": 25}, "added_cations_1e14_per_cm2": {"Ge": 1.81, "Ho": 5.44}, "method": "Learned potentials made this structure. NEP89 quenched the two films, and PET-MAD relaxed them, and then, with every mass set to 25 u, melted the middle of the stack at 5000 K, held it at 3200 K for 4.5 ps, cooled it to 1400 K in 9 ps and then to 100 K, and relaxed it. r²SCAN in our DFT code at 500 eV (PAW, Γ point, dipole correction) then relaxed it for up to 12 steps, towards 0.12 eV/Å. Atoms tagged 0 stayed where the potentials put them, and those tagged 2 moved as one body. The undoped stacks' and crystalline oxides' values were calculated beforehand in our DFT code, with the same PAW files. A threshold shift is the vacuum step of a blank, which is the same stack with a layer of HfO₂, less this stack's. The learned potential is poor for open 4f shells, so it melted Y in place of Ho, and only the DFT relaxation tells the two apart. There Ho is trivalent, with its 4f electrons held in the core, so their levels are left out of the gap.", "check_against_measurements": "This method missed its check: for six elements, differences between mean shifts were 0.32 V off, where 0.25 was allowed and predicting no change gives 0.44. That supports a large change's direction, and not its size. The other quantities are unchecked. No measured shift was compared for Ge. No measured shift was compared for Ho.", "limits": "There is no silicon channel, gate metal or fixed charge, and the layer was put at the interface by hand. The potentials have no explicit long-range electrostatics. PET-MAD's energies favour large dipoles more than r²SCAN's do, so it probably exaggerates differences between layers. The slab's free faces can set its gap. The melt's height is fixed by an assumed volume for each oxide, which the added thickness mostly repeats.", "note": "This is one small glass. Its step scatters from glass to glass by 0.6 to 1.2 V, depending on the layer, so only the mean of many is a prediction. A state's shares are as our DFT code divides it among the atoms, and another division would give other shares.", "caution": "Some of these results are doubtful; see the notes after them.", "zero_of_the_shifts": "The blank only adds HfO₂ to HfO₂, which should shift nothing, yet its vacuum step lies 0.26 ± 0.05 V from that of the stack with no layer, for an unknown cause. So the zero of these shifts is unsure by about that much, and those from the blank were mostly more negative than the measured ones.", "threshold_shift_of_all_cells_V": {"mean": -0.332, "standard_error": 0.077, "cells": 127, "mean_from_the_stack_with_no_layer": -0.067}, "r2SCAN": {"vacuum_step_hafnia_less_silica_eV": -0.038, "slab_gap_eV": 3.778, "highest_filled_state_shares": {"O": 0.94, "Si": 0.0, "Hf": 0.04, "Ge": 0.0, "Ho": 0.02}, "lowest_empty_state_shares": {"O": 0.63, "Si": 0.13, "Hf": 0.07, "Ge": 0.05, "Ho": 0.12}, "threshold_shift_V": -0.736, "largest_force_left_eV_per_angstrom": 0.077, "dopants": {"Ge": {"effective_coordination_number": 3.98, "oxygen_bond_angstrom": 1.763, "share_of_its_oxygens_on_Si": 0.12, "share_of_its_oxygens_on_Hf": 0.62}, "Ho": {"effective_coordination_number": 5.85, "oxygen_bond_angstrom": 2.259, "share_of_its_oxygens_on_Si": 0.21, "share_of_its_oxygens_on_Hf": 0.79}}, "Si_O_Si_bridges": 43, "oxygens_on_one_Si": 10, "O_O_bonds": 0}, "structure_from_the_learned_potentials": {"cell_angstrom": [10.5, 10.5, 29.0], "elements": "O O O O O O Si O O O O Si O Si O O O O O O Si Si O O O Si O O Si Si O O Si O O O Si Si O O O Si O Si O Si O O O O O Si Si Si O O Si Si O Si O Si O Si O O O Si O O O Si O O O Hf O O O Hf Hf Hf O O O Hf Hf O O O O O O O O O O O Hf O O Hf O Hf O Hf O O Hf Hf O O Hf O O Hf Hf Hf O O O O O Hf Hf Hf O O O O O O Hf O O O Hf Hf O O Hf Hf O O Ge O O O Ho Ho O O O Ho O Ho O O Ge Ho O O Ho O O", "tags": "100011010110110101000100011010111101001101001011100110001101101100100010121122221211212212122221111112212112212121122112222121111212211211122212111111111111111111111", "positions_angstrom": [[0.357, 5.263, 12.902], [0.661, 9.747, 8.103], [6.392, 0.08, 5.838], [7.056, 6.276, 7.728], [10.374, 1.711, 12.598], [6.737, 4.27, 9.652], [3.548, 4.322, 8.35], [7.912, 9.18, 19.386], [1.014, 5.761, 5.48], [1.675, 9.228, 10.567], [3.211, 8.672, 12.573], [2.032, 4.522, 5.779], [4.986, 6.628, 11.665], [6.258, 9.377, 9.822], [0.21, 8.219, 5.985], [8.63, 1.931, 9.341], [8.786, 9.761, 6.828], [3.77, 5.361, 9.567], [6.623, 9.384, 8.252], [3.448, 2.837, 8.997], [7.683, 5.137, 8.659], [4.666, 8.239, 12.051], [4.848, 4.446, 7.38], [6.923, 8.059, 5.903], [3.56, 4.6, 5.127], [10.168, 6.514, 9.48], [5.572, 4.432, 19.265], [0.083, 6.417, 7.891], [1.529, 10.31, 9.373], [8.781, 2.547, 7.852], [4.89, 8.956, 10.583], [2.784, 5.429, 11.978], [1.94, 9.598, 12.146], [0.716, 9.292, 13.13], [0.452, 0.403, 5.725], [1.465, 3.315, 11.336], [10.4, 6.648, 6.281], [6.131, 1.59, 6.405], [0.764, 5.693, 10.329], [8.758, 8.217, 12.612], [1.228, 3.154, 5.33], [1.288, 4.898, 11.657], [7.602, 1.926, 6.965], [0.953, 1.858, 6.291], [9.886, 8.013, 10.12], [5.069, 4.354, 5.774], [8.724, 5.815, 9.693], [6.485, 0.43, 10.184], [7.324, 2.339, 11.521], [2.431, 1.623, 6.9], [10.278, 2.245, 7.345], [1.122, 1.75, 11.55], [7.878, 1.156, 10.537], [3.51, 1.493, 8.093], [5.62, 2.829, 5.454], [5.017, 1.381, 7.559], [7.087, 2.176, 16.942], [6.641, 3.8, 11.215], [8.871, 6.285, 5.795], [4.141, 5.302, 11.149], [0.833, 1.135, 10.048], [7.275, 6.494, 6.136], [7.381, 4.69, 12.323], [8.81, 8.776, 11.064], [2.263, 4.556, 7.391], [8.531, 4.134, 7.72], [7.324, 8.357, 10.539], [10.399, 9.663, 6.657], [6.222, 5.468, 5.381], [3.064, 0.186, 8.902], [8.847, 10.418, 11.048], [7.186, 9.444, 6.717], [7.321, 3.836, 16.893], [4.086, 10.233, 23.86], [7.57, 6.602, 20.137], [9.295, 7.718, 19.557], [9.323, 2.586, 21.859], [7.582, 7.793, 23.815], [7.588, 10.235, 23.863], [5.834, 3.834, 23.443], [6.002, 2.534, 19.803], [7.585, 1.175, 22.338], [4.179, 9.414, 19.678], [7.949, 3.714, 19.481], [4.084, 2.54, 23.81], [9.621, 8.894, 14.36], [4.089, 6.42, 22.337], [9.336, 0.056, 22.049], [2.977, 1.778, 17.74], [4.083, 4.983, 23.869], [0.667, 7.038, 20.111], [2.329, 2.58, 21.858], [0.589, 4.98, 23.873], [9.33, 7.834, 21.857], [5.838, 0.057, 22.046], [0.318, 3.808, 20.2], [7.61, 1.38, 20.277], [2.452, 6.854, 18.103], [7.364, 5.282, 18.432], [3.838, 9.58, 16.239], [8.42, 5.85, 14.642], [5.838, 9.085, 23.435], [5.831, 2.583, 21.855], [10.342, 5.408, 14.78], [7.584, 4.985, 23.872], [8.196, 9.809, 17.446], [4.066, 6.785, 20.149], [0.579, 2.538, 23.813], [9.332, 3.835, 23.447], [4.113, 5.537, 18.455], [5.837, 5.304, 22.053], [3.974, 4.431, 16.749], [7.585, 6.423, 22.343], [4.11, 1.645, 20.118], [2.191, 9.503, 18.255], [2.339, 9.082, 23.436], [0.589, 6.417, 22.34], [4.061, 0.071, 17.982], [0.249, 7.469, 15.19], [2.345, 7.829, 21.851], [7.578, 2.542, 23.816], [4.093, 7.791, 23.808], [9.337, 5.308, 22.061], [2.524, 8.147, 19.727], [4.085, 1.171, 22.335], [2.127, 3.15, 16.399], [9.195, 6.129, 18.232], [6.073, 9.534, 17.599], [9.853, 8.795, 17.878], [0.594, 7.788, 23.807], [9.638, 0.297, 14.965], [2.337, 5.302, 22.05], [9.336, 9.086, 23.441], [0.577, 1.171, 20.213], [7.898, 8.799, 15.624], [0.587, 10.229, 23.866], [9.492, 2.399, 19.684], [2.106, 2.451, 19.614], [3.68, 6.965, 15.513], [2.334, 0.054, 22.047], [0.584, 1.17, 22.34], [2.335, 3.834, 23.443], [5.81, 1.762, 17.907], [5.838, 7.832, 21.851], [4.01, 5.261, 15.139], [5.034, 3.981, 11.497], [2.734, 4.309, 19.181], [2.26, 0.722, 12.152], [7.347, 3.796, 14.561], [0.704, 5.183, 18.594], [0.694, 2.865, 17.989], [0.946, 4.889, 16.372], [2.825, 4.146, 14.562], [5.552, 8.305, 15.808], [5.688, 8.404, 13.306], [5.972, 8.224, 19.625], [5.846, 6.676, 17.799], [1.416, 1.852, 15.121], [10.36, 1.787, 14.373], [2.046, 8.249, 16.429], [9.547, 3.34, 14.69], [5.665, 5.41, 14.507], [7.08, 6.669, 13.067], [8.387, 1.363, 17.612], [6.847, 1.852, 15.398]]}, "structure_after_r2SCAN": {"cell_angstrom": [10.5, 10.5, 29.0], "elements": "O O O O O O Si O O O O Si O Si O O O O O O Si Si O O O Si O O Si Si O O Si O O O Si Si O O O Si O Si O Si O O O O O Si Si Si O O Si Si O Si O Si O Si O O O Si O O O Si O O O Hf O O O Hf Hf Hf O O O Hf Hf O O O O O O O O O O O Hf O O Hf O Hf O Hf O O Hf Hf O O Hf O O Hf Hf Hf O O O O O Hf Hf Hf O O O O O O Hf O O O Hf Hf O O Hf Hf O O Ge O O O Ho Ho O O O Ho O Ho O O Ge Ho O O Ho O O", "tags": "100011010110110101000100011010111101001101001011100110001101101100100010121122221211212212122221111112212112212121122112222121111212211211122212111111111111111111111", "positions_angstrom": [[0.371, 5.346, 12.8], [0.661, 9.747, 8.103], [6.392, 0.08, 5.838], [7.056, 6.276, 7.728], [10.392, 1.77, 12.487], [6.694, 4.248, 9.569], [3.548, 4.322, 8.35], [8.112, 9.365, 19.007], [1.014, 5.761, 5.48], [1.633, 9.295, 10.587], [3.28, 8.777, 12.524], [2.032, 4.522, 5.779], [5.023, 6.705, 11.568], [6.285, 9.424, 9.815], [0.21, 8.219, 5.985], [8.64, 1.986, 9.353], [8.786, 9.761, 6.828], [3.784, 5.391, 9.529], [6.623, 9.384, 8.252], [3.448, 2.837, 8.997], [7.683, 5.137, 8.659], [4.712, 8.306, 11.982], [4.848, 4.446, 7.38], [6.923, 8.059, 5.903], [3.56, 4.6, 5.127], [10.158, 6.538, 9.459], [5.798, 4.639, 18.9], [0.083, 6.417, 7.891], [1.521, 10.345, 9.362], [8.781, 2.547, 7.852], [4.896, 9.014, 10.51], [2.805, 5.564, 11.908], [2.019, 9.724, 12.127], [0.862, 9.467, 13.19], [0.452, 0.403, 5.725], [1.524, 3.398, 11.268], [10.4, 6.648, 6.281], [6.131, 1.59, 6.405], [0.789, 5.747, 10.266], [8.914, 8.274, 12.533], [1.228, 3.154, 5.33], [1.331, 4.974, 11.593], [7.602, 1.926, 6.965], [0.953, 1.858, 6.291], [9.88, 8.059, 10.02], [5.069, 4.354, 5.774], [8.716, 5.832, 9.688], [6.522, 0.474, 10.167], [7.306, 2.394, 11.522], [2.431, 1.623, 6.9], [10.278, 2.245, 7.345], [1.165, 1.837, 11.475], [7.898, 1.212, 10.551], [3.51, 1.493, 8.093], [5.62, 2.829, 5.454], [5.017, 1.381, 7.559], [7.233, 2.347, 16.592], [6.635, 3.849, 11.144], [8.871, 6.285, 5.795], [4.168, 5.378, 11.109], [0.857, 1.21, 9.978], [7.275, 6.494, 6.136], [7.469, 4.81, 12.102], [8.864, 8.841, 11.008], [2.263, 4.556, 7.391], [8.531, 4.134, 7.72], [7.351, 8.414, 10.556], [10.399, 9.663, 6.657], [6.222, 5.468, 5.381], [3.064, 0.186, 8.902], [8.89, 10.476, 11.009], [7.186, 9.444, 6.717], [7.434, 4.002, 16.533], [4.311, 10.429, 23.462], [7.79, 6.8, 19.716], [9.501, 7.91, 19.125], [9.547, 2.782, 21.46], [7.807, 7.988, 23.416], [7.813, 10.431, 23.464], [6.058, 4.03, 23.044], [6.227, 2.735, 19.428], [7.81, 1.371, 21.939], [4.375, 9.578, 19.321], [8.186, 3.925, 19.089], [4.309, 2.736, 23.411], [9.715, 8.965, 14.292], [4.313, 6.616, 21.938], [9.56, 0.252, 21.65], [3.136, 1.916, 17.402], [4.308, 5.179, 23.47], [0.866, 7.226, 19.703], [2.553, 2.776, 21.459], [0.814, 5.176, 23.474], [9.555, 8.03, 21.459], [6.062, 0.253, 21.647], [0.585, 3.991, 19.863], [7.83, 1.585, 19.873], [2.654, 7.017, 17.729], [7.58, 5.47, 18.048], [4.017, 9.708, 15.91], [8.464, 5.966, 14.461], [6.063, 9.281, 23.036], [6.056, 2.779, 21.456], [10.388, 5.528, 14.667], [7.808, 5.18, 23.474], [8.336, 10.038, 17.091], [4.292, 6.96, 19.759], [0.804, 2.734, 23.415], [9.557, 4.03, 23.049], [4.321, 5.708, 18.078], [6.062, 5.5, 21.654], [4.179, 4.55, 16.416], [7.81, 6.619, 21.944], [4.332, 1.82, 19.743], [2.364, 9.654, 17.896], [2.564, 9.278, 23.037], [0.814, 6.613, 21.942], [4.255, 0.232, 17.644], [0.363, 7.521, 15.024], [2.569, 8.025, 21.452], [7.803, 2.737, 23.417], [4.317, 7.986, 23.41], [9.562, 5.503, 21.662], [2.734, 8.311, 19.35], [4.31, 1.367, 21.937], [2.299, 3.27, 16.092], [9.422, 6.302, 17.807], [6.227, 9.745, 17.292], [10.004, 9.0, 17.424], [0.819, 7.984, 23.409], [9.671, 0.389, 14.906], [2.562, 5.498, 21.652], [9.561, 9.282, 23.042], [0.788, 1.347, 19.83], [7.952, 8.871, 15.372], [0.812, 10.425, 23.468], [9.73, 2.599, 19.272], [2.317, 2.631, 19.276], [3.816, 7.073, 15.181], [2.558, 0.25, 21.648], [0.809, 1.366, 21.941], [2.56, 4.029, 23.044], [5.961, 1.942, 17.549], [6.063, 8.028, 21.452], [4.14, 5.367, 14.819], [5.046, 4.052, 11.479], [2.939, 4.467, 18.76], [2.34, 0.838, 12.047], [7.449, 3.916, 14.26], [0.933, 5.363, 18.274], [0.818, 3.024, 17.669], [1.159, 5.006, 16.097], [2.996, 4.194, 14.255], [5.7, 8.402, 15.579], [5.792, 8.489, 13.17], [6.174, 8.402, 19.254], [6.03, 6.885, 17.412], [1.499, 1.963, 14.872], [10.388, 1.872, 14.273], [2.236, 8.404, 16.079], [9.616, 3.444, 14.553], [5.792, 5.514, 14.198], [7.182, 6.776, 12.891], [8.549, 1.591, 17.268], [6.999, 1.97, 15.06]]}, "notes_on_the_results": {"known_limit": "Where our DFT code holds a lanthanide's 4f shell in the core, it uses pslibrary's PAW files with an added f projector. That projector was set by agreement with VASP, so a repeat in VASP isn't wholly independent. "}, "run_times": ["melt and quench of 2 cells with the learned potential PET-MAD, 64 runs (165 atoms): 2,125 to 6,753 s each on 4 vCPUs (AMD EPYC, Intel Xeon).", "r²SCAN relaxation in our DFT code, 128 runs (165 atoms): 125 to 867 s each on 16 vCPUs (AMD EPYC, Intel Xeon).", "HSE06 single point in our DFT code, 4 runs (165 atoms): 452 to 1,089 s each on 16 vCPUs (AMD EPYC, Intel Xeon)."]}